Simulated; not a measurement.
{"formula": "SiO2", "space_group": "P3_221", "property": "point defect", "of": {"defect": "Au on Si's site"}, "method": {"name": "DD-RSH-CAM supercell at one k-point, with the atoms relaxed from where r²SCAN left them after a search in PBEsol, and corrected for its size", "program": "VASP 6.6.1, with our DFT code for the band gap and the permittivities, and pydefect 0.10.1 for the correction", "known_error": "Only four levels of V to Ni in semiconductors were checked, which were 0.5 eV from measured ones on average and up to 1.2; those tests had no relaxation in the hybrid and no 4d or 5d guest. This method failed a later check on impurities of many sorts, though it would have passed without the cases in Ge. It missed 6 of 24 measured levels, and we allowed at most a fifth. With each missed one put at a band edge, it was off by 19% of the gap on average, and a guess of mid-gap by 28%. That leaves out 82 more, which it hadn't settled or hadn't been run for. Of the 17 in hosts other than Ge it missed 3, and was off by 14%, against that guess's 25%."}, "notes": ["Charges from +3 to −3 were calculated, in a supercell of 72 atoms whose images lie 9.8 Å apart. There, at one mean-value k-point, away from Γ, VASP relaxed 34 defect structures with PBEsol, and then, with r²SCAN, the best at each charge that the defect held. A relaxation stops, often at its first step in the second functional, once it is predicted to gain under 4 meV more in the first or 8 meV in the second, and that gain is counted. One that runs out of steps may have up to 50 meV left. The size correction (after Kumagai and Oba) uses a static permittivity of 4.4 to 4.6 by axis.", "Spin–orbit coupling is left out, though it is strong in the 5d shell of Au, so any level or spin that involves that shell is less sure.", "The remaining notes are on the crystal's structure and ground state.", "The gap in r²SCAN is typically 20 to 30% too narrow, by our tests."], "caution": "Some of these results are doubtful; see the notes after them.", "values": {"stable_charges": null, "transition_levels": null}, "structure": {"cell": {"a": 4.923, "c": 5.418}, "sites": [["Si", "3a", 0.4693, 0, "2/3"], ["O", "6c", 0.1448, 0.7315, 0.5483]], "relaxed_in": "r²SCAN", "starting_structure": "a measured one from the Crystallography Open Database"}, "ground_state": {"method": "r²SCAN", "program": "our DFT code", "energy_above_hull_meV_per_atom": 0, "magnetic_order": "none"}, "notes_on_the_results": {"notes": ["The defect's levels aren't settled, since at a charge of +1 a run didn't finish or didn't settle. The study goes on without counting those runs of the defect, so none of the numbers below is settled.", "VASP then relaxed the perfect cell and seven of the defect's structures in DD-RSH-CAM, on the same lattice. The perfect cell's atoms moved by up to 0.12 Å, which gained 1.12 eV, and the defect's structures were given the same moves beforehand. The valence-band top is the perfect cell's highest level, moved by r²SCAN's step from its k-point to the true top. The gap of 10.94 eV is DD-RSH-CAM's by our DFT code on r²SCAN's structure, plus the 0.09 eV by which relaxing widened it at the cell's k-point. DD-RSH-CAM's share of exact exchange falls from 100% at short range to 42% at long range, which is the inverse of the crystal's electronic permittivity, and is half way between at 0.3 Å.", "As the Fermi level rises through the gap, the defect's charge goes from +3 to +2, then 0, then −1, then −2, then −3. (+3/+2) lies 1.73 eV above the valence-band top and 9.21 eV below the conduction-band bottom. (+2/0) lies 3.25 eV above the valence-band top and 7.69 eV below the conduction-band bottom. It takes more than one electron at once (negative U), and there the charge +1 lies 0.30 eV higher. (0/−1) lies 3.85 eV above the valence-band top and 7.10 eV below the conduction-band bottom. (−1/−2) lies 7.46 eV above the valence-band top and 3.48 eV below the conduction-band bottom. (−2/−3) lies 9.04 eV above the valence-band top and 1.91 eV below the conduction-band bottom.", "Counting from the valence-band top, the study from r²SCAN's energies, in HSE06's gap of 7.8 eV, has (+3/+2) at 0.07 eV; (+2/+1) at 0.95 eV; (+1/0) at 1.33 eV; (0/−1) at 2.68 eV; (−1/−2) at 5.27 eV; (−2/−3) at 6.53 eV. That puts (+3/+2) 7.71 eV, (+2/+1) 6.83 eV, (+1/0) 6.45 eV, (0/−1) 5.10 eV, (−1/−2) 2.51 eV and (−2/−3) 1.25 eV below HSE06's conduction-band bottom.", "At a charge of −1, it has 4 O at 1.92 Å, where Si had 4 O at 1.59 Å, and 4 O atoms have moved 0.9 to 1.0 Å off their sites. At a charge of −2, with one unpaired electron and 71% of the atoms' spin on one Au, it has 4 O at 1.97 to 2.33 Å, where Si had 4 O at 1.59 Å, and lies 0.8 Å off the site, and 3 O atoms have moved 0.7 to 0.9 Å off their sites. At a charge of 0, with one unpaired electron and 91% of the atoms' spin on two O and one Au, it has 4 O at 1.90 Å, where Si had 4 O at 1.59 Å, and 4 O atoms have moved 0.7 to 0.8 Å off their sites. At a charge of −3, it has 2 O at 2.02 Å, where Si had 4 O at 1.59 Å (of which 2 O are now 2.47 to 2.65 Å away), and lies 0.8 Å off the site, and 2 O atoms have moved 0.9 to 1.0 Å away from the defect's site. At a charge of +2, with one unpaired electron and 94% of the atoms' spin on two O, it has 4 O at 1.92 to 2.15 Å, where Si had 4 O at 1.59 Å (of which 1 O is now 2.86 Å away), and lies 1.2 Å off the site, and one O atom has moved 1.6 Å off its site, and two O have formed a bond of 1.27 Å.", "The defect's own relaxation in DD-RSH-CAM gained 0.74 eV at +3, 0.75 eV at +2, 0.68 eV at +1, 0.33 eV at 0, 0.41 eV at −1, 0.28 eV at −2 and 0.79 eV at −3.", "At a charge of 0 the defect can capture an electron from the conduction-band bottom, which frees 7.10 eV. Its luminescence isn't settled, since its levels aren't, so these numbers are only for information. The atoms then move, by 4.7 amu^½ Å in mass-weighted distance, and give 1.25 eV to phonons, so the emission peaks at 5.84 eV. Of that relaxation, 0.42 eV is the correction for the cell's size, mostly for the ions' polarisation beyond it. The motion and its forces are only those within the cell. By the forces that set off that motion, the phonons' mean energy is 93 meV, and so the Huang–Rhys factor is 13. That makes the band 0.81 eV wide at half its height in the cold, and 0.83 eV at 300 K. The two states' parabolas cross 6.8 eV up, which is the classical barrier to capture without light. Any error in DD-RSH-CAM's gap passes into these energies.", "At a charge of +3 and +1 at least one starting structure didn't settle, or rearranged the whole cell, and is left out. Where Au has a partly filled d or f shell, its levels are less sure, since its starting structures and spins come from semilocal functionals, and a hybrid too can misplace such a shell.", "No charge more positive than +3 was calculated, though it may reach one, so a level may be missing. Each charge's spin was chosen at a k-point that splits degenerate levels, and in PBEsol unless another came close there, so a higher one may be the true one. Only the nearest neighbours are listed, so longer bonds may be left out.", "No functional gave this defect settled charges or levels, so there are none to compare."]}, "run_times": {"this_property": ["Our DFT code, r²SCAN DFPT permittivity and Born charges with their ground state (9 atoms, 5×5×5 k-mesh, further k-points of its own for the field's response): 7 s on 4 vCPUs (AMD EPYC 9R45).", "Our DFT code, RPA@r²SCAN dielectric matrix at one q-point with its ground state (9 atoms, 9 k-points, 1,021 empty bands, 150 eV screening cutoff): 10 s on 16 vCPUs (AMD EPYC).", "Our DFT code, DD-RSH-CAM single point (9 atoms, 4×4×4 k-mesh): 12 s on 16 vCPUs (AMD EPYC).", "Our DFT code, DD-RSH-CAM's screened stand-in single point with band energies (9 atoms, 4×4×4 k-mesh, bands at 3 k-points): 17 s on 16 vCPUs (AMD EPYC).", "Our DFT code, r²SCAN single point (9 atoms, 5×5×5 k-mesh): 3 s on 4 vCPUs (AMD EPYC).", "Our DFT code, HSE06 single point with band energies (9 atoms, 4×4×4 k-mesh, bands at 3 k-points): 11 s on 16 vCPUs (AMD EPYC).", "Our DFT code, r²SCAN single point with band energies (9 atoms, 180 k-points, bands at 4 k-points): 4 s on 4 vCPUs (AMD EPYC).", "Our DFT code, r²SCAN DFPT Γ-point phonons, permittivity and Born charges with their ground state (9 atoms, 5×5×5 k-mesh, further k-points of its own for the field's response): 11 s on 16 vCPUs (AMD EPYC).", "pydefect, finite-size charge corrections, 43 runs: 2 to 4 s each on 4 vCPUs (AMD EPYC), summing to 1.9 min.", "Its runs, timed or not, include those on the perfect crystal, and the semilocal search for the defect's structures."]}}